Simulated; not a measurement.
{"formula": "Ba2CuAu3Sb4", "space_group": "P-4m2", "property": "plasma frequency and Fermi velocity", "method": {"name": "r²SCAN+rVV10", "program": "The DFT code and BoltzTraP2 26.3.1", "known_error": "In our tests on 28 metals, its plasma frequencies missed the measured ones by 13% in the median and were mostly too high, most of all in the magnets Fe and FeSn, at 1.7 and 2.6 times the measured."}, "notes": ["BoltzTraP2 interpolated the bands from 1350 irreducible k-points. The sums over the Fermi surface are at 300 K, without spin–orbit coupling. The plasma frequency is Drude's, unscreened. All electrons are taken to have one mean free path λ, which isn't calculated. Correlations that make electrons heavier are left out."], "structure": {"cell": {"a": 4.816, "c": 11.097}, "sites": [["Ba", "2g", 0, 0.5, 0.2391], ["Cu", "1a", 0, 0, 0], ["Au", "1b", 0.5, 0.5, 0], ["Au", "2g", 0, 0.5, 0.6341], ["Sb", "1c", 0.5, 0.5, 0.5], ["Sb", "1d", 0, 0, 0.5], ["Sb", "2g", 0, 0.5, 0.8779]], "relaxed_in": "r²SCAN+rVV10", "starting_structure": "a calculated one from the Alexandria database"}, "values": {"plasma_frequency_eV": 4.14, "rms_fermi_velocity_1e5_m_per_s": 6.98, "resistivity_times_mean_free_path_1e-16_ohm_m2": 21.5, "lowest_plasma_frequency_eV": 2.29, "highest_plasma_frequency_eV": 4.8, "resistivity_times_mean_free_path_along_best_axis_1e-16_ohm_m2": 16.3, "resistivity_times_mean_free_path_along_worst_axis_1e-16_ohm_m2": 60.6}, "ground_state": {"method": "r²SCAN+rVV10", "program": "dft", "energy_above_hull_meV_per_atom": 28, "magnetic_order": "none"}, "notes_on_the_results": {"notes": ["The plasma frequency is 4.80 eV in the ab plane and 2.29 along c, with a root mean square of 4.14. On their own k-mesh, these sums have 0.35 states per eV and atom at the Fermi level.", "The resistivity times λ is 16.3 × 10⁻¹⁶ Ω m² in the ab plane and 60.6 along c, with a harmonic mean of 21.5."]}, "run_times": {"this_property": ["r²SCAN+rVV10 single point with band energies, 10 runs (10 atoms, 192 k-points): from 13 s (bands at 40 k-points) to 44 s (bands at 320 k-points) on 16 vCPUs (AMD EPYC), summing to 5.8 min.", "BoltzTraP2, band interpolation and Boltzmann transport, 5 runs (10 atoms, 6 bands): from 5 s (216 irreducible k-points) to 18 s (1,350 irreducible k-points) on 4 vCPUs (AMD EPYC), summing to 43 s.", "Together these used 96 vCPU-minutes."]}}